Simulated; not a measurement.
{"formula": "Ca3Al2(SO4)(OH)2F8·2H2O", "space_group": "C2/c", "property": "effective masses", "method": {"name": "r²SCAN without spin–orbit coupling or phonons, as the bare bands' conductivity masses, averaged over each edge's carriers at 300 K", "program": "The DFT code and BoltzTraP2 26.3.1", "known_error": "We have no test on bands as narrow as its holes', whose masses depend strongly on the functional, and whose real carriers often hop as small polarons, while in our tests the electrons' masses of 12 semiconductors were 8% off HSE06's."}, "notes": ["A carrier's mass is the harmonic mean over directions.", "The distance to the next band is the least at one k-point, among the states within 0.1 eV of the edge.", "A density-of-states mass gives the effective density of states at 300 K, and can lie under the conductivity mass where a band isn't parabolic.", "Values are capped at 50 mₑ. A heavier mass is only rough, and the interpolation's noise can make it far too light.", "Coordinates of k are in the reciprocal axes of the conventional cell.", "The remaining notes are on the crystal's structure and ground state.", "The gap in r²SCAN is typically 20 to 30% too narrow, by our tests."], "structure": {"cell": {"a": 13.948, "b": 8.591, "c": 9.937, "beta": 93.98}, "sites": [["Ca", "4e", 0, 0.0288, 0.25], ["Ca", "8f", 0.2468, 0.218, 0.1928], ["Al", "8f", 0.2016, 0.1007, 0.5128], ["H", "8f", 0.0525, 0.3658, 0.1271], ["H", "8f", 0.0631, 0.2374, 0.0195], ["H", "8f", 0.13, 0.362, 0.5713], ["S", "4e", 0, 0.6574, 0.25], ["O", "8f", 0.0345, 0.4402, 0.6418], ["O", "8f", 0.0725, 0.2572, 0.1157], ["O", "8f", 0.0782, 0.2389, 0.8089], ["O", "8f", 0.1918, 0.3107, 0.5637], ["F", "8f", 0.0905, 0.0466, 0.576], ["F", "8f", 0.1402, 0.1198, 0.3468], ["F", "8f", 0.2343, 0.0989, 0.9758], ["F", "8f", 0.2359, 0.4413, 0.3206]], "relaxed_in": "r²SCAN", "starting_structure": "a measured one from the Crystallography Open Database"}, "values": {"electron_mass_mₑ": 0.57, "electron_masses_by_direction_mₑ": {"at 25° from the normal to the ab plane": 0.55, "at 10° from [10−1]": 0.57, "along b": 0.58}, "electron_density_of_states_mass_mₑ": 0.56, "effective_density_of_conduction_states_at_300_K_per_cm3": 1.1e+19, "conduction_bottom_at": "Γ", "distance_to_the_next_conduction_band_eV": 1.24, "hole_mass_mₑ": "over 50", "hole_masses_by_direction_mₑ": {"at 6° from c": 28, "along b": "over 50", "at 6° from the normal to the bc plane": "over 50"}, "hole_density_of_states_mass_mₑ": 24, "effective_density_of_valence_states_at_300_K_per_cm3": 2.9e+21, "valence_top_at": "zone-boundary point k = (0.5, 0.5, 0)", "distance_to_the_next_valence_band_eV": 0.0}, "ground_state": {"method": "r²SCAN", "program": "dft", "energy_above_hull_meV_per_atom": 0, "magnetic_order": "none"}, "notes_on_the_results": {"notes": ["Holes, whose edge lies at the zone-boundary point k = (0.5, 0.5, 0): 27.7 mₑ at 6° from c, 210 along b and 310 at 6° from the normal to the bc plane, with a harmonic mean of 68. Their density-of-states mass, with all bands and valleys, is 23.8 mₑ. At the edge's own wavevector, the next band lies 0.06 eV lower. Among the states within 0.1 eV of the edge, that vertical distance falls to zero."]}, "run_times": {"this_property": ["r²SCAN single point with band energies, 5 runs (56 atoms, 18 k-points): from 22 s (bands at 30 k-points) to 73 s (bands at 320 k-points) on 16 vCPUs (AMD EPYC), summing to 4.9 min.", "BoltzTraP2, band interpolation and Boltzmann transport (56 atoms, 7 bands, 285 irreducible k-points): 3 s on 4 vCPUs (AMD EPYC).", "Together these used 78 vCPU-minutes."]}}